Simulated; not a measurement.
{"property": "hyperfine couplings of a paramagnetic defect, as ESR and ENDOR would see them", "host": "polar orthorhombic HfO₂", "formula": "HfO2", "defect": "La on a site of Hf next to Sc on a site of Hf", "symbol": "La_Hf–Sc_Hf", "charge": -1, "spin_S": "1/2", "method": "Every coupling is calculated by DFT, and not measured, in the plane-wave PAW program VASP 6.6.1 (a patched build), with the tensors as in Szász, Hornos, Marsman and Gali (Phys. Rev. B 88, 075202). Each is under its method's name: the screened hybrid HSE06; DD-PBE0, an unscreened hybrid with a share of 1/ε∞ = 0.212 of exact exchange (with ε∞ from r²SCAN in our DFT code); the meta-GGA r²SCAN; or the GGA PBEsol. With less exact exchange a trapped carrier tends to spread further. The cell has 144 sites, on r²SCAN's lattice from our DFT code, with the Γ point alone, a cutoff of 400 eV and the PAW files Hf_sv, La_GW, O and Sc_sv. The starting structure and the spin came from an earlier search over sites, shapes and spins, in r²SCAN and HSE06 in our DFT code. HSE06 relaxed it at that spin, aiming at forces under 0.05 eV/Å. Each method was then made self-consistent at that one structure and spin, from HSE06's orbitals. The contact term includes VASP's perturbative term for the core's polarisation at O and Sc, which VASP finds with a GGA's potential in every method. It leaves out the frozen core's polarisation at Hf and La. No quadrupole coupling is given for La and Hf, as the field gradient there depends too much on the PAW file or on spin–orbit coupling. The calculation is scalar-relativistic, with no spin–orbit coupling, and so has no g shift and no orbital term. It has no vibrations either. Nuclear spins, moments and abundances are from EasySpin's table, after Stone (IAEA INDC(NDS)-0658 and 0650).", "lab_check": "For nuclei other than transition-metal guests' own, the method passed its check against 73 measured couplings of 45 centres: HSE06's median error in a coupling's size was 7%, with 65 within 30%. DD-PBE0's was 7%, r²SCAN's 10% and PBEsol's 19%. HSE06's median error in 16 measured quadrupole couplings' sizes was 8%, and 58 of 71 centres had the point group of their source's model. Signs weren't checked, and many of the measured values were read from abstracts or from others' tables. Another 8 measured centres have no finished calculation.", "known_error": "In tests in HSE06 on a few centres, the largest coupling of the atom with the most spin changed by up to 7% in a cell twice as large (5 centres, in SiC, AlN, Si₃N₄ and HfO₂), by up to 3% with a higher cutoff and finer grids (9 centres), and by under 1% when relaxed further (10). In the first two of those tests, weaker couplings changed by up to 11% and 6%. All of those were at the Γ point. For five more centres in smaller cells of InGaZnO₄, In₂O₃ and ZnO, three of them at a mean-value point, the higher cutoff and finer grids changed none by over 4%. In narrower gaps the spin reaches further, and the errors are larger: for Se⁺ in Si, in PBEsol, 512 sites on a mesh changed the nearest Si's coupling by about 20%, and a weaker one by over a factor of two. Each PAW file was tested on a few small radicals or free ions, against all-electron X2C in PySCF in the same functional, with the coupling's operator by our own code. Each isotope below has VASP's error in a for the worst test with s-like spin, and for the worst with pure p or d spin, whose a comes from polarisation alone, where there was such a test. Those errors are percentages of the all-electron HSE06 value, and a positive one lies on the side away from zero. With p or d spin, much of r²SCAN's and PBEsol's difference from HSE06 in a is this error in the core's treatment, so b and the atoms' spins compare the functionals more fairly. The field gradients weren't tested in that way. Quadrupole couplings of B, Zn, Ga, Ge and In may be somewhat off. Searching 61 defects again, with three times the random moves, found a lower state at 7 of their 183 stable charges (4%).", "definitions": "Couplings are for H = S·A·I, with the state's whole spin S, and include the sign of the isotope's magnetic moment. The isotropic part a is the contact term. The axial part b is half of the dipolar principal value of largest size, so an axial tensor has a + 2b along its axis and a − b across it. At g = 2, 28.0 MHz splits a line by 1 mT. Vzz is the electric field gradient's principal value of largest size, and η is |Vxx − Vyy|/|Vzz|. In the methods other than HSE06, b and Vzz are from the principal values whose axes lie nearest to HSE06's. An atom's spin is the net spin, in electrons, of all the space that is nearer to it than to any other atom, so a vacancy's is shared among its neighbours. The parts by angular momentum are those within its PAW sphere, which misses much of a diffuse orbital and can take in some of a neighbour's. Places are in Å from the defect's middle. They and the axes are in the Cartesian frame of the primitive cell below. A small v is a vacancy.", "notes": ["In the search this charge was never the lowest, at any Fermi level in the gap, so it would be seen only out of equilibrium, as after light or irradiation.", "In the search for starts this host's cell held electrons even around isovalent Zr, so a weakly held electron may be partly the host's own."], "structure_in_HSE06": {"in_words": "One Sc lies on a 7-fold site of Hf, with 7 O at 2.05 to 2.33 Å. One La lies on a 7-fold site of Hf, with 8 O at 2.30 to 2.93 Å. Those two atoms are 3.66 Å apart.", "atoms_as_element_x_y_z_spin": ["Sc -1.32 -1.27 0.03 -0.01", "La 1.32 1.27 -0.03 0.03", "O -2.01 0.48 -0.78 0.00", "O -2.63 -2.27 1.25 0.00", "O 0.51 -0.74 -0.84 0.53", "O -0.55 -0.17 1.72 0.00", "O -2.78 -2.28 -1.34 0.00", "O 0.02 -2.67 1.24 0.00", "O -0.06 2.54 1.29 0.00", "O -0.06 -2.67 -1.34 0.40", "O 3.31 0.34 -0.87 0.00", "O 2.06 0.37 2.03 0.00", "O -0.24 2.52 -1.40 0.00", "O 2.59 2.87 -1.38 0.00", "O 2.71 2.81 1.27 0.01"]}, "spin_on_all_atoms_by_element": {"HSE06": {"Hf": -0.01, "La": 0.03, "O": 0.99, "Sc": -0.01}, "DD-PBE0": {"Hf": -0.01, "La": 0.03, "O": 0.99, "Sc": -0.01}, "r²SCAN": {"Hf": -0.01, "La": 0.03, "O": 0.98, "Sc": -0.01}, "PBEsol": {"Hf": 0.0, "La": 0.04, "O": 0.97, "Sc": -0.01}}, "isotopes": {"¹³⁹La": {"I": "7/2", "γ/2π_MHz/T": 6.061, "Q_barn": 0.2, "natural_abundance_percent": 99.91, "tests_on_radicals": {"with pure d spin": "none", "with s-like spin": {"all_electron_a_in_HSE06_MHz": 2920, "VASP's_error_percent": {"HSE06": -8, "r²SCAN": -11, "PBEsol": -17}}, "VASP's_error_in_b_in_HSE06_percent": -2}}, "⁴⁵Sc": {"I": "7/2", "γ/2π_MHz/T": 10.359, "Q_barn": -0.22, "natural_abundance_percent": 100.0, "tests_on_radicals": {"with pure d spin": {"all_electron_a_in_HSE06_MHz": -230, "VASP's_error_percent": {"HSE06": 3, "r²SCAN": -24, "PBEsol": 4}}, "with s-like spin": {"all_electron_a_in_HSE06_MHz": 1569, "VASP's_error_percent": {"HSE06": -4, "r²SCAN": 1, "PBEsol": -4}}, "VASP's_error_in_b_in_HSE06_percent": 13}}, "¹⁷O": {"I": "5/2", "γ/2π_MHz/T": -5.774, "Q_barn": -0.0256, "natural_abundance_percent": 0.038, "tests_on_radicals": {"with s-like spin": {"all_electron_a_in_HSE06_MHz": -275, "VASP's_error_percent": {"HSE06": 3, "r²SCAN": 15, "PBEsol": 6}}, "with pure p spin": {"all_electron_a_in_HSE06_MHz": -58.8, "VASP's_error_percent": {"HSE06": 5, "r²SCAN": 69, "PBEsol": 19}}, "VASP's_error_in_b_in_HSE06_percent": 2}}, "¹⁷⁷Hf": {"I": "7/2", "γ/2π_MHz/T": 1.728, "Q_barn": 3.37, "natural_abundance_percent": 18.6, "tests_on_radicals": {"with pure d spin": "none", "with s-like spin": {"all_electron_a_in_HSE06_MHz": 511, "VASP's_error_percent": {"HSE06": 10, "r²SCAN": 10, "PBEsol": 12}}, "VASP's_error_in_b_in_HSE06_percent": -7}}}, "about_the_shells": "No symmetry was imposed on the runs. The approximate point group has those of the crystal's operations that keep the nearby atoms within 0.07 Å (0.2 Å in a flexible network, if its bonds match), and the main spins and their couplings within 15%, in HSE06 or on a mesh if one was run. Spins and tensors are averaged over it, since the supercell and its k-point often have less symmetry than the defect. Where they split like nuclei by more than that, the group found is too low. A shell is the nuclei of one element that lie about as far from the defect's middle and whose principal values match within about 5% of the largest, by symmetry or by chance. Its values are their mean, and its place, neighbours and axis are those of one of them. Only the defect's own atoms, those with the most spin and the most strongly coupled are given, and none that lies nearly as close to the defect's image in the next cell. The values are for one frozen structure, whose spin can be gathered on fewer atoms than ESR finds. A real centre that hops or tunnels between like distortions shows their average, and one on another of the host's sites may differ.", "approximate_point_group": "C1", "shells": [{"nucleus": "¹³⁹La", "count": 1, "role": "the defect's own", "place_Å": "1.32 1.27 -0.03", "from_the_nearest_atom_with_the_most_spin_Å": 2.31, "neighbours": "8 O at 2.30 to 2.93 Å", "spin_on_each_atom": {"HSE06": 0.032, "DD-PBE0": 0.033, "r²SCAN": 0.034, "PBEsol": 0.037}, "spin_in_its_sphere_in_HSE06": {"s": 0.004, "p": 0.019, "d": 0.008, "f": 0.005}, "isotropic_a_MHz": {"HSE06": 136, "DD-PBE0": 132, "r²SCAN": 145, "PBEsol": 91.5}, "axial_b_MHz": {"HSE06": 47.9, "DD-PBE0": 48.2, "r²SCAN": 50.5, "PBEsol": 52.7}, "principal_values_in_HSE06_MHz": [232, 88.4, 87.6], "axis_of_b_in_HSE06": "0.33 0.84 0.42"}, {"nucleus": "⁴⁵Sc", "count": 1, "role": "the defect's own", "place_Å": "-1.32 -1.27 0.03", "from_the_nearest_atom_with_the_most_spin_Å": 2.1, "neighbours": "7 O at 2.05 to 2.33 Å", "spin_on_each_atom": {"HSE06": -0.011, "DD-PBE0": -0.01, "r²SCAN": -0.01, "PBEsol": -0.007}, "spin_in_its_sphere_in_HSE06": {"s": -0.002, "p": -0.002, "d": -0.01}, "isotropic_a_MHz": {"HSE06": -18.1, "DD-PBE0": -17.1, "r²SCAN": -16.8, "PBEsol": -11.5}, "core's_part_of_a_in_HSE06_MHz": 1.28, "axial_b_MHz": {"HSE06": 1.07, "DD-PBE0": 1.06, "r²SCAN": 0.99, "PBEsol": 1.06}, "principal_values_in_HSE06_MHz": [-19.6, -18.8, -16.0], "axis_of_b_in_HSE06": "0.81 0.59 -0.03", "quadrupole_coupling_eQVzz/h_MHz": {"HSE06": 22.7, "DD-PBE0": 22.8, "r²SCAN": 23.4, "PBEsol": 23.1}, "η_in_HSE06": 0.82}, {"nucleus": "¹⁷O", "count": 1, "role": "the one with the most spin in HSE06", "place_Å": "0.51 -0.74 -0.84", "neighbours": "1 Hf at 2.07 Å, 1 O at 2.08 Å, 1 Sc at 2.10 Å and 1 La at 2.31 Å", "spin_on_each_atom": {"HSE06": 0.534, "DD-PBE0": 0.526, "r²SCAN": 0.5, "PBEsol": 0.45}, "spin_in_its_sphere_in_HSE06": {"s": 0.011, "p": 0.462}, "isotropic_a_MHz": {"HSE06": -64.4, "DD-PBE0": -60.1, "r²SCAN": -87.4, "PBEsol": -42.4}, "core's_part_of_a_in_HSE06_MHz": 75.1, "axial_b_MHz": {"HSE06": -87.3, "DD-PBE0": -86.0, "r²SCAN": -82.3, "PBEsol": -71.4}, "principal_values_in_HSE06_MHz": [-239, 23.4, 22.4], "axis_of_b_in_HSE06": "0.24 0.96 0.16", "quadrupole_coupling_eQVzz/h_MHz": {"HSE06": -9.19, "DD-PBE0": -8.99, "r²SCAN": -8.31, "PBEsol": -7.07}, "η_in_HSE06": 0.34}, {"nucleus": "¹⁷O", "count": 1, "place_Å": "-0.06 -2.67 -1.34", "from_the_nearest_atom_with_the_most_spin_Å": 2.08, "neighbours": "1 O at 2.08 Å, 3 Hf at 2.16 to 2.27 Å and 1 Sc at 2.33 Å", "spin_on_each_atom": {"HSE06": 0.397, "DD-PBE0": 0.397, "r²SCAN": 0.385, "PBEsol": 0.366}, "spin_in_its_sphere_in_HSE06": {"s": 0.013, "p": 0.34}, "isotropic_a_MHz": {"HSE06": -82.5, "DD-PBE0": -78.3, "r²SCAN": -96.1, "PBEsol": -57.7}, "core's_part_of_a_in_HSE06_MHz": 55.3, "axial_b_MHz": {"HSE06": -64.9, "DD-PBE0": -64.6, "r²SCAN": -62.8, "PBEsol": -57.6}, "principal_values_in_HSE06_MHz": [-212, -17.9, -17.4], "axis_of_b_in_HSE06": "0.21 0.95 0.23", "quadrupole_coupling_eQVzz/h_MHz": {"HSE06": -6.43, "DD-PBE0": -6.41, "r²SCAN": -6.11, "PBEsol": -5.59}, "η_in_HSE06": 0.27}, {"nucleus": "¹⁷⁷Hf", "count": 1, "place_Å": "-1.56 -3.60 -2.59", "from_the_nearest_atom_with_the_most_spin_Å": 3.94, "neighbours": "7 O at 2.03 to 2.28 Å", "spin_on_each_atom": {"HSE06": 0.009, "DD-PBE0": 0.009, "r²SCAN": 0.009, "PBEsol": 0.01}, "spin_in_its_sphere_in_HSE06": {"p": 0.002, "d": 0.005}, "isotropic_a_MHz": {"HSE06": 20.0, "DD-PBE0": 20.0, "r²SCAN": 18.7, "PBEsol": 16.6}, "axial_b_MHz": {"HSE06": 4.83, "DD-PBE0": 4.92, "r²SCAN": 4.94, "PBEsol": 5.28}, "principal_values_in_HSE06_MHz": [29.6, 15.3, 15.0], "axis_of_b_in_HSE06": "0.80 0.18 0.57"}, {"nucleus": "¹⁷⁷Hf", "count": 1, "place_Å": "1.14 -1.33 -2.72", "from_the_nearest_atom_with_the_most_spin_Å": 2.07, "neighbours": "7 O at 2.02 to 2.27 Å", "spin_on_each_atom": {"HSE06": -0.013, "DD-PBE0": -0.012, "r²SCAN": -0.011, "PBEsol": -0.008}, "spin_in_its_sphere_in_HSE06": {"s": -0.001, "p": -0.001, "d": -0.012}, "isotropic_a_MHz": {"HSE06": -25.1, "DD-PBE0": -23.7, "r²SCAN": -22.1, "PBEsol": -17.6}, "axial_b_MHz": {"HSE06": -0.81, "DD-PBE0": -0.78, "r²SCAN": -0.72, "PBEsol": -0.61}, "principal_values_in_HSE06_MHz": [-26.7, -24.5, -24.2], "axis_of_b_in_HSE06": "0.73 0.32 -0.60"}, {"nucleus": "¹⁷O", "count": 1, "place_Å": "0.57 -5.27 -0.76", "from_the_nearest_atom_with_the_most_spin_Å": 4.53, "neighbours": "3 Hf at 2.05 to 2.14 Å", "spin_on_each_atom": {"HSE06": 0.021, "DD-PBE0": 0.023, "r²SCAN": 0.032, "PBEsol": 0.044}, "spin_in_its_sphere_in_HSE06": {"s": 0.001, "p": 0.019}, "isotropic_a_MHz": {"HSE06": -3.66, "DD-PBE0": -3.54, "r²SCAN": -5.58, "PBEsol": -3.04}, "core's_part_of_a_in_HSE06_MHz": 3.17, "axial_b_MHz": {"HSE06": -3.86, "DD-PBE0": -4.12, "r²SCAN": -5.5, "PBEsol": -7.01}, "principal_values_in_HSE06_MHz": [-11.4, 0.24, 0.16], "axis_of_b_in_HSE06": "-0.38 0.82 -0.43", "quadrupole_coupling_eQVzz/h_MHz": {"HSE06": 1.7, "DD-PBE0": 1.64, "r²SCAN": 1.45, "PBEsol": 1.22}, "η_in_HSE06": 0.55}, {"nucleus": "¹⁷⁷Hf", "count": 1, "place_Å": "1.45 -3.57 -0.04", "from_the_nearest_atom_with_the_most_spin_Å": 3.09, "neighbours": "7 O at 2.05 to 2.19 Å", "spin_on_each_atom": {"HSE06": -0.006, "DD-PBE0": -0.006, "r²SCAN": -0.006, "PBEsol": -0.005}, "spin_in_its_sphere_in_HSE06": {"d": -0.005}, "isotropic_a_MHz": {"HSE06": -8.16, "DD-PBE0": -7.82, "r²SCAN": -8.68, "PBEsol": -7.95}, "axial_b_MHz": {"HSE06": -0.27, "DD-PBE0": -0.26, "r²SCAN": -0.29, "PBEsol": -0.24}, "principal_values_in_HSE06_MHz": [-8.69, -8.02, -7.76], "axis_of_b_in_HSE06": "0.65 -0.26 0.71"}], "agreement_between_methods": {"about": "Each is against HSE06. The overlap is 1 − Σ|s − s′|/Σ(|s| + |s′|) over all atoms, and is 1 where their spins are the same. The counts and the mean are over the shells above that have a principal value of 5 MHz or more in HSE06, and the mean is of the changes' sizes, in the principal value whose axis lies nearest to that of HSE06's largest. DD-PBE0 has nearly HSE06's share of exact exchange in this host, so their agreement is little test.", "DD-PBE0": {"overlap_of_the_atoms'_spins": 0.99, "shells_with_the_same_sign_of_a": "8 of 8", "same_strongest_shell": true, "mean_change_in_the_largest_principal_value_percent": 3}, "r²SCAN": {"overlap_of_the_atoms'_spins": 0.96, "shells_with_the_same_sign_of_a": "8 of 8", "same_strongest_shell": true, "mean_change_in_the_largest_principal_value_percent": 11}, "PBEsol": {"overlap_of_the_atoms'_spins": 0.89, "shells_with_the_same_sign_of_a": "8 of 8", "same_strongest_shell": false, "mean_change_in_the_largest_principal_value_percent": 22}}, "host_crystal": {"space_group": "Pca2_1", "primitive_cell_Å": ["0.0000 5.0301 0.0000", "0.0000 0.0000 5.0588", "5.2461 0.0000 0.0000"], "supercell_matrix": [[-2, 1, -1], [1, -2, -1], [-1, -2, 1]], "nearest_image_Å": 12.4}, "run_times": ["a rough start in PBEsol or PBEsol+U, an HSE06 relaxation, and the couplings in HSE06 and then in the three other methods, in VASP (144 atoms): 8,175 s on 16 vCPUs (AMD EPYC)."]}